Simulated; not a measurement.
{"formula": "CuGeO3", "space_group": "Pmma", "property": "Bader charges", "method": {"name": "r²SCAN+U+rVV10 (U = 3 eV on Cu), with Bader's analysis of the density", "program": "our DFT code", "known_error": "In our tests on over 100 crystals, our DFT code's and VASP's mean charges of an element differed by 0.01 e in the median, and by about 0.3 e at most, in perchlorates, where our DFT code's match a calculation with all the electrons."}, "notes": ["A Bader charge is not an oxidation state: in a salt it's usually smaller, and in an alloy it also counts how the atoms share the space.", "Our own script averages the atoms' charges, and gives any maximum of the density on a bond between two like atoms of a non-metal or metalloid to those atoms.", "The remaining notes are on the crystal's structure and ground state.", "In our tests on ten oxides and oxychlorides of divalent Cu, the gap in r²SCAN with a U missed measured ones by 0.4 eV on average, and was from 1.0 too narrow to 0.4 too wide.", "r²SCAN+U+rVV10 can choose the wrong magnetic order, or give one to a crystal that really has none."], "structure": {"cell": {"a": 8.215, "b": 2.947, "c": 4.806}, "sites": [["Cu", "2a", 0, 0, 0], ["Ge", "2f", 0.25, 0.5, 0.437], ["O", "2e", 0.25, 0, 0.6448], ["O", "4j", 0.078, 0.5, 0.2247]], "relaxed_in": "r²SCAN+U+rVV10 (U = 3 eV on Cu)", "starting_structure": "a calculated one from the Materials Project"}, "values": {"mean_charges_e": {"Cu": 1.27, "Ge": 2.47, "O": -1.25}, "mean_basin_volumes_Å3": {"Cu": 10.1, "Ge": 7.5, "O": 13.5}}, "ground_state": {"method": "r²SCAN+U+rVV10", "program": "our DFT code", "energy_above_hull_meV_per_atom": 43, "magnetic_order": "antiferromagnetic"}, "notes_on_the_results": {"notes": ["The remaining notes are on the crystal's structure and ground state.", "The crystal's relaxation began in space group Pbam with 80 atoms in the primitive cell, and ended within 0.03 Å of the higher symmetry of space group Pmma."]}, "run_times": {"this_property": ["Our DFT code, r²SCAN+U+rVV10 single point with Bader charges (80 atoms, 54 k-points, spin-polarised): 6.9 min on 16 vCPUs (AMD EPYC)."]}}